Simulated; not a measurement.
{"formula": "C9H11N3O2S", "space_group": "P-1", "property": "relaxed structure and formation energy", "method": {"name": "r²SCAN+rVV10", "program": "dft", "known_error": "On molecular and organic crystals with hydrogen in our tests, none with a Hubbard U, it put 14 formation energies 0.1 eV per atom below their measured enthalpies, and made volumes 5% too small, on average. Its competing phases and elements may have used any of our builds. Put on one zero, their energies agreed within 0.13 meV per atom in nine of ten, but about one magnetic run in fifty ended in another state."}, "notes": ["The hull is built from a list of measured and predicted phases of these elements, in the same method. Most of those were relaxed by a learned potential and then loosely by DFT, which in a few left the potential's cell as it was.", "The formation energy leaves out zero-point energy, which matters with so much hydrogen, and in our tests those of compounds rich in N–H bonds lay 0.06 to 0.19 eV per atom below their measured enthalpies.", "The cohesive energy is relative to free atoms, and not to free molecules.", "An organic compound can lie far above the hull and still keep, since its bonds change only over high barriers.", "The groups are judged by their atoms' distances, and leave out bonds to metals.", "A label such as C1 counts that element's sites, in the structure's order.", "The formation energy is relative to graphite, H₂ molecules, O₂ molecules, N₂ molecules and orthorhombic S₈.", "Our list of phases has no other structure of this formula, so none was compared.", "In a crystal of molecules, the gap in r²SCAN+rVV10 was typically 35 to 45% narrower than by G₀W₀ in our tests."], "structure": {"cell": {"a": 5.933, "b": 8.365, "c": 10.289, "alpha": 79.1, "beta": 73.94, "gamma": 81.18}, "sites": [["C", "2i", 0.0409, 0.44, 0.2255], ["C", "2i", 0.0522, 0.3584, 0.3545], ["C", "2i", 0.2076, 0.0572, 0.1618], ["C", "2i", 0.202, 0.5501, 0.1529], ["C", "2i", 0.2283, 0.3834, 0.4127], ["C", "2i", 0.3451, 0.9607, 0.3691], ["C", "2i", 0.3816, 0.5756, 0.21], ["C", "2i", 0.3922, 0.4905, 0.34], ["C", "2i", 0.4416, 0.3162, 0.8599], ["H", "2i", 0.076, 0.7265, 0.5904], ["H", "2i", 0.0915, 0.5823, 0.8214], ["H", "2i", 0.1215, 0.1535, 0.9828], ["H", "2i", 0.1215, 0.2398, 0.5856], ["H", "2i", 0.1906, 0.0156, 0.4382], ["H", "2i", 0.3125, 0.6992, 0.992], ["H", "2i", 0.3289, 0.8307, 0.3766], ["H", "2i", 0.308, 0.3073, 0.8074], ["H", "2i", 0.5023, 0.9721, 0.3996], ["H", "2i", 0.4691, 0.4899, 0.6165], ["H", "2i", 0.5246, 0.0924, 0.182], ["O", "2i", 0.1815, 0.6307, 0.0287], ["O", "2i", 0.2506, 0.3057, 0.5379], ["N", "2i", 0.2499, 0.1421, 0.0336], ["N", "2i", 0.3713, 0.0437, 0.23], ["N", "2i", 0.4341, 0.2335, 0.9806], ["S", "2i", 0.0515, 0.0253, 0.7732]], "relaxed_in": "r²SCAN+rVV10", "before_relaxation": {"source": "a measured one from the Crystallography Open Database", "space_group": "P-1", "cell": {"a": 5.993, "b": 8.521, "c": 10.327, "alpha": 78.55, "beta": 74.18, "gamma": 81.74}, "sites": [["C", "2i", 0.0495, 0.4449, 0.2204], ["C", "2i", 0.0611, 0.3628, 0.3496], ["C", "2i", 0.2001, 0.0552, 0.1642], ["C", "2i", 0.2085, 0.555, 0.1497], ["C", "2i", 0.2331, 0.3883, 0.4071], ["C", "2i", 0.3391, 0.9576, 0.3709], ["C", "2i", 0.3853, 0.58, 0.2063], ["C", "2i", 0.3945, 0.4951, 0.3362], ["C", "2i", 0.4368, 0.3121, 0.8637], ["H", "2i", 0.0496, 0.7111, 0.6016], ["H", "2i", 0.0673, 0.5745, 0.8193], ["H", "2i", 0.14, 0.156, 0.991], ["H", "2i", 0.148, 0.255, 0.582], ["H", "2i", 0.2044, 0.0088, 0.431], ["H", "2i", 0.294, 0.695, 0.989], ["H", "2i", 0.316, 0.8447, 0.3763], ["H", "2i", 0.3213, 0.3018, 0.8194], ["H", "2i", 0.4802, 0.9633, 0.3996], ["H", "2i", 0.4866, 0.4887, 0.6243], ["H", "2i", 0.488, 0.081, 0.189], ["O", "2i", 0.1868, 0.6345, 0.0243], ["O", "2i", 0.2554, 0.3107, 0.5341], ["N", "2i", 0.2415, 0.1387, 0.0359], ["N", "2i", 0.3637, 0.0405, 0.2312], ["N", "2i", 0.4289, 0.2298, 0.9833], ["S", "2i", 0.057, 0.0267, 0.7703]]}}, "values": {"formation_energy_eV_per_atom": -0.181, "energy_above_hull_meV_per_atom": 226, "cohesive_energy_eV_per_atom": 4.73, "band_gap_eV": 2.07, "gap_is_direct": false, "least_direct_gap_eV": 2.17, "density_g_per_cm3": 1.56, "volume_Å3_per_atom": 9.21, "magnetic_order": "none", "covalent_groups_of_non_metals_per_formula_unit": {"C9H11N3O2S": 1}, "dimensions_of_bonding": 0, "is_polar": false, "nearest_neighbours_Å": {"H–O": 0.97, "H–N": 1.01, "C–H": 1.08, "C–N": 1.29, "C–O": 1.36, "C–C": 1.39, "C–S": 1.69}, "neighbours": {"C1, C2 and C8": "1 H at 1.08 to 1.09 Å and 2 C at 1.39 to 1.40 Å (C–C–C 121°)", "C3": "2 N at 1.33 and 1.35 Å (118° apart) and 1 S at 1.69 Å", "C4 and C5": "1 O at 1.36 Å and 2 C at 1.39 to 1.41 Å", "C6": "3 H at 1.09 Å and 1 N at 1.45 Å", "C7": "3 C (1 at 1.40, 1 at 1.41 and 1 at 1.44 Å)", "C9": "1 H at 1.09 Å, 1 N at 1.29 Å and 1 C at 1.44 Å (N–C–C 123°)", "H1, H2, H5, H7, H8, H9 and H10": "1 C at 1.08 to 1.09 Å", "H3": "1 N at 1.02 Å, facing 1 O at 2.35 Å (N–H···O 128°)", "H4": "1 O at 0.97 Å, facing 1 S at 2.36 Å (O–H···S 136°)", "H6": "1 O at 0.98 Å, facing 1 N at 1.79 Å (O–H···N 147°)", "H11": "1 N at 1.01 Å, facing 1 S at 2.69 Å (N–H···S 125°), with 1 N to the side at 2.34 Å (N–H···N 100°)", "O1 and O2": "1 H at 0.97 to 0.98 Å and 1 C at 1.36 Å", "N1": "1 H at 1.02 Å, 1 C at 1.35 Å and 1 N at 1.36 Å (C–N–N 122°)", "N2": "1 H at 1.01 Å and 2 C at 1.33 and 1.45 Å (C–N–C 124°)", "N3": "1 C at 1.29 Å and 1 N at 1.36 Å (C–N–N 115°)", "S": "1 C at 1.69 Å"}, "lowest_mixture_of_other_formulas": [{"formula": "C", "share_of_atoms": 0.327}, {"formula": "(NH4)2S", "space_group": "Fm-3m", "share_of_atoms": 0.317, "formation_energy_eV_per_atom": -0.377, "structure_is_from": "OQMD"}, {"formula": "NH4CH2O2N", "space_group": "Ibam", "share_of_atoms": 0.211, "formation_energy_eV_per_atom": -0.731, "structure_is_from": "the Materials Project"}, {"formula": "(NH4)2SO4", "space_group": "Pna2_1", "share_of_atoms": 0.144, "formation_energy_eV_per_atom": -0.92, "structure_is_from": "the Materials Project"}], "energy_above_that_mixture_meV_per_atom": 226}, "measured": ["Measured at 100 K: a = 5.993 Å, b = 8.521 Å, c = 10.327 Å, α = 78.55°, β = 74.18° and γ = 81.74° (Tan et al., Acta Crystallographica E, 2008; COD 2218838). The relaxed volume is 3.2% smaller. In the measured cell, the relaxed fractional coordinates put every atom but H within 0.08 Å of its measured place, and every H within 0.24 Å. A measured place of H is often rough, above all where it was found with X-rays, which hardly see H and put it too near the atom that it is bonded to."], "notes_on_the_results": {"notes": ["DFT reaches this structure both by itself and after a learned potential has taken the relaxation's first steps. No distortion of lower symmetry was looked for, except any that an order of spins or orbitals brings, so the crystal may be unstable against one.", "The strongest bonds, judged by their lengths, form separate C₉H₁₁O₂N₃S groups, and the shortest contact between those is H–H at 2.19 Å. Between atoms other than H it is O–N at 3.09 Å.", "No moments survive from a start with parallel spins.", "The band gap is indirect, from the zone-boundary point k = (0.5, 0, 0) to the zone-boundary point k = (0, 0.5, 0.5). The least direct gap lies at the zone-boundary point k = (0, 0.5, 0.5). Here k is in the reciprocal axes of the conventional cell."]}, "run_times": {"relaxation_and_ground_state": ["The learned potential PET-MAD, first guess at the structure, which DFT may not use (52 atoms): 28 s on 4 vCPUs (Intel Xeon).", "r²SCAN+rVV10 single point, 2 runs (52 atoms, 24 k-points, spin-polarised): 9 to 12 s each on 16 vCPUs.", "r²SCAN+rVV10 relaxation, 5 runs (52 atoms): from 11 s (24 k-points, 2 steps) to 51 s (16 k-points, 9 steps) on 16 vCPUs (Intel Xeon), summing to 2.3 min.", "r²SCAN+rVV10 single point with band energies, 3 runs (52 atoms, 24 k-points): from 5 s (bands at 15 k-points) to 29 s (bands at 86 k-points) on 16 vCPUs, summing to 47 s.", "Together these used 57 vCPU-minutes."]}}